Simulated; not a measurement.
{"formula": "Cs3Rb2Br5", "space_group": "C2/m", "property": "refractive index and optical absorption", "method": {"name": "r²SCAN+rVV10 by independent particles, moved to HSE06's gap, without excitons, local fields, phonons or spin–orbit coupling", "program": "dft", "known_error": "In our tests on 54 crystals with direct gaps over 1.2 eV, it missed the refractive index measured below the gap by 3% on average, while Abbe numbers were about a quarter too high, and absorption near the edge was often only half the measured."}, "notes": ["The onsets rest on HSE06's gap, which is too narrow in such halides, and leave out excitons, which lower a real edge and so take back part of that error. In our tests on five, that gap lay from 1.5 eV under the measured edge of absorption to 0.3 above it.", "The remaining notes are on the crystal's structure and ground state.", "The gap of a halide in r²SCAN+rVV10 is typically 25 to 35% too narrow, by our tests."], "caution": "Some of these results are doubtful; see the notes after them.", "values": {"refractive_index_at_long_wavelengths": 1.62, "electronic_permittivity": 2.61, "refractive_index_at_589_nm": 1.64, "birefringence_at_long_wavelengths": 0.001, "birefringence_at_589_nm": 0.001, "abbe_number": 38, "onset_of_direct_absorption_at_1_per_μm_eV": 5.55, "onset_above_band_gap_eV": 0.02, "onset_of_direct_absorption_at_10_per_μm_eV": 6.24, "direct_absorption_at_589_nm_per_μm": 0, "efficiency_of_an_ideal_solar_cell_0.5_μm_thick_by_direct_absorption_percent": 0.0}, "structure": {"cell": {"a": 16.551, "b": 4.994, "c": 12.298, "beta": 119.66}, "sites": [["Cs", "2a", 0, 0, 0], ["Cs", "4i", 0.2059, 0, 0.7971], ["Rb", "4i", 0.4017, 0, 0.595], ["Br", "2c", 0, 0, 0.5], ["Br", "4i", 0.1958, 0, 0.314], ["Br", "4i", 0.4034, 0, 0.1108]], "relaxed_in": "r²SCAN+rVV10", "starting_structure": "a calculated one from the Alexandria database"}, "ground_state": {"method": "r²SCAN+rVV10", "program": "dft", "energy_above_hull_meV_per_atom": 31, "magnetic_order": "none"}, "notes_on_the_results": {"notes": ["Every transition is moved up by 0.69 eV, which makes the least direct gap 5.53 eV, as in HSE06. That is also its band gap.", "The transition across r²SCAN+rVV10's least direct gap, at Γ, is allowed: its Kane energy 2|p|²/m is 6.44 eV, as a mean over polarisations. That is summed over the 3 transitions within about 0.03 eV of the lowest.", "The polarisations' onsets lie close together: their spread, from where one reaches 1 per μm to where all do, is 0.01 eV.", "Up to 13 eV, the mean ε₂, smoothed by 0.1 eV, has peaks of 3.5 at 8.1 eV and 3.2 at 10.1 eV.", "Spin–orbit coupling, which is left out, narrows the least direct gap by 0.18 eV, and may move the onsets by as much.", "The remaining notes are on the crystal's structure and ground state.", "Learned potentials relaxed some other structures of this formula and put them higher, and DFT didn't calculate them, so one may still be lower."]}, "run_times": {"this_property": ["HSE06 single point with band energies (10 atoms, 24 k-points, bands at 4 k-points): 17 s on 16 vCPUs (Intel Xeon).", "r²SCAN+rVV10 single point with independent-particle optics (10 atoms, 48 k-points, 12-point k-mesh for the optics, 113 bands, k·p interpolation between the k-points): 1.7 min on 4 vCPUs (Intel Xeon).", "r²SCAN+rVV10 single point with independent-particle optics (10 atoms, 48 k-points, 1 k-point for the optics, 38 empty bands): 63 s on 4 vCPUs (Intel Xeon).", "Together these used 16 vCPU-minutes."]}}